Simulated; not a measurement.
{"formula": "Ti2Co12P7", "space_group": "P-6", "property": "relaxed structure and formation energy", "method": {"name": "r²SCAN", "program": "dft", "known_error": "On magnetic metals in our tests, it missed measured formation enthalpies by 0.08 eV per atom and volumes by 2% on average. Its competing phases and elements may have used one too. Put on one zero, their energies agreed within 0.13 meV per atom in nine of ten, but about one magnetic run in fifty ended in another state."}, "notes": ["A learned potential took the relaxation's first steps, and DFT finished it. No distortion of lower symmetry was looked for, except any that an order of spins or orbitals brings, so the crystal may be unstable against one.", "The hull is built from a list of measured and predicted phases of these elements, in the same method. Most of those were relaxed by a learned potential and then loosely by DFT, which in a few left the potential's cell as it was.", "In our tests the cohesive energies of 22 transition metals missed by 0.4 eV per atom on average, and a compound carries its elements' errors in proportion.", "The states at the Fermi level are averaged over about 0.1 eV.", "A label such as Ti1 counts that element's sites, in the structure's order.", "Our list of phases has no other structure of this formula, so none was compared.", "r²SCAN puts the magnetic metals Cr, Fe and Co too low in energy beside many of their compounds, so one that has been made can seem unstable, most of all where that element is among its competing phases. In our tests, the formation energies of CoSb, Co₂P, Zr₂Co, HfCo₂, FeGe, FeSi and Cr₃Si lay about 0.1 to 0.2 eV per atom above measured ones, but those of Pt's alloys with Cr or Fe (CrPt₃, FePt, FePt₃ and Fe₃Pt) lay about as far below.", "r²SCAN can give a metal moments that are too large, or that the real one lacks, and can choose the wrong order."], "structure": {"cell": {"a": 8.781, "c": 3.477}, "sites": [["Ti", "1a", 0, 0, 0], ["Ti", "1d", "1/3", "2/3", 0.5], ["Co", "3j", 0.1038, 0.3978, 0], ["Co", "3j", 0.3902, 0.2145, 0], ["Co", "3k", 0.0526, 0.772, 0.5], ["Co", "3k", 0.5338, 0.1016, 0.5], ["P", "1e", "2/3", "1/3", 0], ["P", "3j", 0.0825, 0.6285, 0], ["P", "3k", 0.2537, 0.0428, 0.5]], "relaxed_in": "r²SCAN", "before_relaxation": {"source": "a calculated one from the Materials Project", "space_group": "P-6", "cell": {"a": 8.784, "c": 3.475}, "sites": [["Ti", "1a", 0, 0, 0], ["Ti", "1d", "1/3", "2/3", 0.5], ["Co", "3j", 0.1041, 0.3978, 0], ["Co", "3j", 0.3901, 0.2141, 0], ["Co", "3k", 0.0523, 0.7719, 0.5], ["Co", "3k", 0.5334, 0.1007, 0.5], ["P", "1e", "2/3", "1/3", 0], ["P", "3j", 0.0821, 0.6283, 0], ["P", "3k", 0.2537, 0.0425, 0.5]]}}, "values": {"formation_energy_eV_per_atom": -0.654, "energy_above_hull_meV_per_atom": 0, "cohesive_energy_eV_per_atom": 4.93, "band_gap_eV": 0.0, "states_at_fermi_level_per_eV_per_atom": 0.4, "unenhanced_sommerfeld_coefficient_mJ_per_K2_per_mol_of_atoms": 0.94, "density_g_per_cm3": 7.29, "volume_Å3_per_atom": 11.06, "magnetic_order": "ferromagnetic", "kind_of_order_is_decided_in_this_method": true, "net_moment_μB_per_formula_unit": 7.44, "dimensions_of_bonding": 3, "is_polar": false, "nearest_neighbours_Å": {"Co–P": 2.11, "Ti–P": 2.69}, "neighbours": {"Ti1 and Ti2": "6 P at 2.69 to 2.70 Å, 12 Co at 2.81 to 3.31 Å and 2 Ti at 3.48 Å [TiP₆ trigonal prism]", "Co1 and Co3": "4 P at 2.13 to 2.29 Å, 5 Co at 2.48 to 2.63 Å and 3 Ti at 2.81 to 3.14 Å [CoP₄ tetrahedron, angles 99 to 113°]", "Co2": "4 P (1 at 2.11, 1 at 2.19 and 2 at 2.22 Å), 7 Co at 2.48 to 2.63 Å and 1 Ti at 2.97 Å [CoP₄ tetrahedron, angles 98 to 116°]", "Co4": "5 P (1 at 2.25, 2 at 2.41 and 2 at 2.48 Å) and 7 Co (1 at 2.59, 2 at 2.62 and 4 at 2.63 Å)", "P1": "9 Co (3 at 2.11 and 6 at 2.48 Å)", "P2 and P3": "7 Co at 2.13 to 2.41 Å and 2 Ti at 2.69 to 2.70 Å"}, "lowest_mixture_of_other_formulas": [{"formula": "Co2P", "space_group": "Fm-3m", "share_of_atoms": 0.714, "formation_energy_eV_per_atom": -0.455, "structure_is_by_analogy": true}, {"formula": "TiCoP", "space_group": "Pnma", "share_of_atoms": 0.286, "formation_energy_eV_per_atom": -1.132, "structure_is_from": "the Materials Project"}], "energy_above_that_mixture_meV_per_atom": -5}, "notes_on_the_results": {"notes": ["The formation energy is relative to ω-Ti (lower in r²SCAN than its usual form), ferromagnetic fcc Co (lower in r²SCAN than its usual form) and black P (measured enthalpies start from red P or else from white P, which lies higher).", "The Co₂P in the mixture lies 50 meV per atom below a measured form, which is in space group Pnma (COD 9009202).", "The relaxed crystal is itself among the listed phases, one from the Materials Project, and the Materials Project or the COD lists a sample in its space group."]}, "run_times": {"relaxation_and_ground_state": ["The learned potential PET-OMat, first guess at the structure, which DFT may not use (21 atoms): 9 s on 4 vCPUs (AMD EPYC).", "r²SCAN single point, 2 runs (21 atoms): 25 s (275 k-points, light settings) and 33 s (63 k-points, spin-polarised) on 4 vCPUs (AMD EPYC).", "r²SCAN single point, 8 runs (spin-polarised): from 22 s (21 atoms, 275 k-points, light settings) to 3.4 min (42 atoms, 150 k-points, light settings) on 16 vCPUs (AMD EPYC), summing to 14 min.", "r²SCAN relaxation, 2 runs (21 atoms, 275 k-points, spin-polarised): 44 s (6 steps) and 84 s (5 steps) on 16 vCPUs (AMD EPYC).", "r²SCAN single point, 10 runs (21 atoms, 275 k-points, spin-polarised, light settings): 42 s to 4.5 min each on 16 vCPUs (AMD EPYC), summing to 20 min.", "r²SCAN single point, 2 runs (21 atoms, 275 k-points, spin-polarised, light settings): 4.6 to 5.0 min each on 32 vCPUs (AMD EPYC).", "r²SCAN single point with band energies, 2 runs (21 atoms, 504 k-points, spin-polarised): 53 s (bands at 19 k-points) and 96 s (bands at 144 k-points) on 16 vCPUs (AMD EPYC).", "Together these used 15 vCPU-hours."]}}